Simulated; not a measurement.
{"formula": "NaLi2PSe4", "space_group": "I-42m", "property": "relaxed structure and formation energy", "method": {"name": "r²SCAN", "program": "dft", "known_error": "On compounds other than oxides and halides in our tests, it missed measured formation enthalpies by 0.06 eV per atom and volumes by 1.6% on average. Its competing phases and elements may have used any of our builds. Put on one zero, their energies agreed within 0.13 meV per atom in nine of ten, but about one magnetic run in fifty ended in another state."}, "notes": ["A learned potential took the relaxation's first steps, and DFT finished it. No distortion of lower symmetry was looked for, except any that an order of spins or orbitals brings, so the crystal may be unstable against one.", "The hull is built from a list of measured and predicted phases of these elements, in the same method. Most of those were relaxed by a learned potential and then loosely by DFT, which in a few left the potential's cell as it was.", "The formation energy is relative to bcc Na, bcc Li, black P (measured enthalpies usually start from red P or else from white P, which lies higher) and trigonal Se.", "Our list of phases has no other structure of this formula, so none was compared.", "The gap in r²SCAN is typically 20 to 30% too narrow, by our tests."], "values": {"formation_energy_eV_per_atom": -0.92, "energy_above_hull_meV_per_atom": 0, "cohesive_energy_eV_per_atom": 3.14, "band_gap_eV": 1.79, "gap_is_direct": true, "least_direct_gap_eV": 1.79, "density_g_per_cm3": 3.41, "volume_Å3_per_atom": 23.37, "magnetic_order": "none", "dimensions_of_bonding": 3, "is_polar": false, "nearest_neighbours_Å": {"P–Se": 2.21, "Li–Se": 2.56, "Na–Se": 3.12}, "neighbours": {"Na": "8 Se (4 at 3.12 and 4 at 3.52 Å) [distorted NaSe₈ triangular dodecahedron]", "Li": "4 Se at 2.56 Å [LiSe₄, with angles of 97 and 140°]", "P": "4 Se at 2.21 Å", "Se": "1 P at 2.21 Å, 2 Li at 2.56 Å and 2 Na at 3.12 and 3.52 Å"}, "shortest_distances_of_other_pairs_Å": {"Na–Li": 3.94}, "lowest_mixture_of_other_formulas": [{"formula": "Li4P2Se6", "space_group": "P-3m1", "share_of_atoms": 0.5, "formation_energy_eV_per_atom": -0.86, "structure_is_by_analogy": true}, {"formula": "Na3PSe4", "space_group": "I-43m", "share_of_atoms": 0.333, "formation_energy_eV_per_atom": -0.909, "structure_is_from": "the Materials Project"}, {"formula": "Li2Se", "space_group": "Fm-3m", "share_of_atoms": 0.125, "formation_energy_eV_per_atom": -1.429, "structure_is_from": "the Materials Project"}, {"formula": "Se", "share_of_atoms": 0.042}], "energy_above_that_mixture_meV_per_atom": -9}, "structure": {"cell": {"a": 6.63, "c": 8.506}, "sites": [["Na", "2a", 0, 0, 0], ["Li", "4d", 0, 0.5, 0.25], ["P", "2b", 0, 0, 0.5], ["Se", "8i", 0.1952, 0.1952, 0.3537]], "relaxed_in": "r²SCAN", "before_relaxation": {"source": "a guess, made by putting other elements into another crystal's structure, and relaxing or resizing it with learned potentials", "space_group": "I-42m", "cell": {"a": 6.592, "c": 8.608}, "sites": [["Na", "2a", 0, 0, 0], ["Li", "4d", 0, 0.5, 0.25], ["P", "2b", 0, 0, 0.5], ["Se", "8i", 0.1956, 0.1956, 0.355]]}}, "notes_on_the_results": {"notes": ["Through its 8 Se, Na shares edges with 8 Li and 2 P, and corners with 8 Na and 4 P. Through its 4 Se, Li shares edges with 4 Na, and corners with 4 Li (Li–Se–Li 133°) and 4 P. Through its 4 Se, P shares edges with 2 Na, and corners with 4 Na and 8 Li.", "The relaxed crystal is itself among the listed phases, one built by analogy with a form of NaLi₂PS₄.", "No moments survive from a start with parallel spins.", "The band gap is direct, at the zone-boundary point k = (0, 0, 1). Here k is in the reciprocal axes of the conventional cell."]}, "run_times": {"relaxation_and_ground_state": ["The learned potential PET-MAD, first guess at the structure, which DFT may not use (8 atoms): 15 s on 4 vCPUs (AMD EPYC).", "r²SCAN single point, 2 runs (8 atoms): 10 s (192 k-points) and 15 s (75 k-points, spin-polarised) on 4 vCPUs.", "r²SCAN relaxation (8 atoms, 75 k-points, 4 steps): 14 s on 4 vCPUs (AMD EPYC).", "r²SCAN single point with band energies, 2 runs (8 atoms, 75 k-points): 7 s (bands at 16 k-points) and 11 s (bands at 59 k-points) on 4 vCPUs (AMD EPYC).", "Together these used 4.8 vCPU-minutes."]}}